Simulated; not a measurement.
{"material": "amorphous SiO₂/largely crystalline HfO₂ with an oxide layer of 75% Li and 25% Y", "family": "dipole layers between amorphous silica and largely crystalline hafnia", "design": {"dopant": "Y", "codopant": "Li", "share": 75}, "added_cations_1e14_per_cm2": {"Li": 5.44, "Y": 1.81}, "method": "Learned potentials made this structure. NEP89 quenched the two films, and PET-MAD relaxed them, and then, with every mass set to 25 u, melted the middle of the stack at 5000 K, held it at 3200 K for 4.5 ps, cooled it to 1400 K in 9 ps and then to 100 K, and relaxed it. r²SCAN at 500 eV (PAW, Γ point, dipole correction) then relaxed it for up to 12 steps, towards 0.12 eV/Å. Atoms tagged 0 stayed where the potentials put them, and those tagged 2 moved as one body. The undoped stacks' and crystalline oxides' values were calculated beforehand in the DFT code, with the same PAW files. A threshold shift is the vacuum step of a blank, which is the same stack with a layer of HfO₂, less this stack's.", "check_against_measurements": "This method missed its check: for six elements, differences between mean shifts were 0.32 V off, where 0.25 was allowed and predicting no change gives 0.44. That supports a large change's direction, and not its size. The other quantities are unchecked. No measured shift was compared for Li. Measured with Y alone, in other stacks: −0.14 V for 0.1 nm of its oxide, and −0.22 V for 0.7 nm (Zheng et al., IEEE Transactions on Electron Devices, 2022).", "limits": "There is no silicon channel, gate metal or fixed charge, and the layer was put at the interface by hand. The potentials have no explicit long-range electrostatics. PET-MAD's energies favour large dipoles more than r²SCAN's do, so it probably exaggerates differences between layers. The slab's free faces can set its gap. The melt's height is fixed by an assumed volume for each oxide, which the added thickness mostly repeats.", "note": "This is one small glass. Its step scatters from glass to glass by 0.6 to 1.2 V, depending on the layer, so only the mean of many is a prediction. A state's shares are as the DFT code divides it among the atoms, and another division would give other shares.", "zero_of_the_shifts": "The blank only adds HfO₂ to HfO₂, which should shift nothing, yet its vacuum step lies 0.26 ± 0.05 V from that of the stack with no layer, for an unknown cause. So the zero of these shifts is unsure by about that much, and those from the blank were mostly more negative than the measured ones.", "threshold_shift_of_all_cells_V": {"mean": -0.751, "standard_error": 0.082, "cells": 127, "mean_from_the_stack_with_no_layer": -0.49}, "r2SCAN": {"vacuum_step_hafnia_less_silica_eV": -1.888, "slab_gap_eV": 4.199, "highest_filled_state_shares": {"O": 0.93, "Si": 0.04, "Hf": 0.0, "Y": 0.0, "Li": 0.03}, "lowest_empty_state_shares": {"O": 0.39, "Si": 0.0, "Hf": 0.61, "Y": 0.0, "Li": 0.0}, "threshold_shift_V": 0.228, "largest_force_left_eV_per_angstrom": 0.081, "dopants": {"Li": {"effective_coordination_number": 2.59, "oxygen_bond_angstrom": 1.896, "share_of_its_oxygens_on_Si": 0.71, "share_of_its_oxygens_on_Hf": 0.5}, "Y": {"effective_coordination_number": 5.44, "oxygen_bond_angstrom": 2.258, "share_of_its_oxygens_on_Si": 0.42, "share_of_its_oxygens_on_Hf": 0.92}}, "Si_O_Si_bridges": 42, "oxygens_on_one_Si": 12, "O_O_bonds": 0}, "structure_from_the_learned_potentials": {"cell_angstrom": [10.5, 10.5, 28.0], "elements": "O O O O O O Si O O O O Si O Si O O O O O O Si Si O O O Si O O Si Si O O Si O O O Si Si O O O Si O Si O Si O O O O O Si Si Si O O Si Si O Si O Si O Si O O O Si O O O Si O Hf Hf O O Hf O Hf Hf O O Hf O O Hf O O O O O Hf Hf Hf O O O O O O Hf O Hf O O O Hf O Hf O Hf Hf Hf O O Hf O O O O O O Hf O O O O O O O O Hf O O O Hf Hf O O Hf Hf O O O Y O Li Li Li Y O Li Li O O O Li", "tags": "01110010100100101010101110010100001011001011010001100111001001001101110112221122112222222111111122212222122211122111112121111222112112212122211111111111111111", "positions_angstrom": [[5.513, 0.102, 5.624], [9.928, 0.855, 10.168], [7.378, 7.739, 12.991], [6.064, 7.412, 10.623], [1.048, 9.253, 6.387], [4.401, 6.578, 8.512], [4.368, 3.415, 9.746], [0.268, 1.223, 5.582], [3.249, 2.632, 14.643], [9.171, 1.807, 7.569], [7.974, 6.078, 5.454], [3.974, 4.065, 14.423], [6.774, 4.021, 6.433], [9.333, 6.546, 8.196], [9.569, 2.018, 14.937], [2.059, 8.61, 8.701], [9.081, 2.855, 12.476], [5.366, 3.629, 8.514], [9.439, 6.368, 9.787], [2.837, 3.448, 9.074], [4.981, 7.78, 9.433], [8.251, 4.642, 6.233], [4.826, 4.78, 10.622], [5.152, 8.876, 12.864], [5.402, 4.385, 15.227], [6.03, 10.327, 8.638], [4.247, 4.987, 6.47], [6.393, 0.12, 10.153], [10.263, 1.562, 8.721], [2.151, 8.553, 10.416], [8.074, 7.434, 7.641], [4.642, 2.486, 6.215], [9.298, 1.867, 5.949], [9.106, 3.44, 5.511], [0.148, 0.778, 12.742], [2.879, 0.58, 6.123], [3.549, 9.33, 13.24], [0.115, 6.051, 10.855], [4.71, 0.629, 8.097], [7.489, 8.835, 5.528], [1.576, 2.221, 11.109], [4.408, 0.924, 6.507], [1.043, 7.377, 10.834], [0.731, 0.81, 11.238], [7.22, 0.104, 7.584], [5.523, 4.763, 12.054], [5.75, 8.758, 8.401], [9.016, 5.047, 7.622], [2.831, 7.26, 6.567], [9.753, 5.495, 12.153], [1.632, 10.067, 10.813], [1.318, 0.357, 6.503], [1.547, 7.996, 7.293], [1.493, 3.425, 9.965], [4.659, 3.739, 12.94], [1.213, 4.868, 10.627], [7.268, 7.373, 6.208], [4.265, 6.544, 6.89], [2.603, 8.338, 12.44], [5.257, 3.793, 6.902], [1.049, 0.831, 8.04], [5.962, 7.625, 12.212], [5.643, 7.14, 6.248], [7.098, 10.354, 5.972], [4.463, 2.2, 10.728], [3.81, 8.461, 10.33], [0.276, 7.023, 7.576], [9.344, 1.514, 13.42], [5.264, 6.236, 12.807], [0.2, 3.079, 9.092], [8.124, 0.929, 5.311], [8.707, 4.408, 12.799], [2.227, 9.941, 19.036], [0.441, 1.989, 22.259], [0.442, 7.244, 22.257], [5.694, 3.142, 22.68], [0.381, 9.837, 17.078], [5.663, 3.688, 17.276], [9.195, 8.393, 22.682], [9.192, 9.828, 21.153], [0.551, 0.739, 18.566], [9.55, 7.089, 18.031], [2.186, 8.391, 22.683], [7.441, 7.245, 22.262], [7.441, 0.739, 20.672], [3.94, 0.739, 20.67], [2.191, 4.578, 21.16], [5.692, 8.393, 22.689], [9.192, 5.951, 22.63], [5.744, 5.144, 18.893], [7.314, 2.499, 16.903], [1.878, 6.807, 17.709], [5.733, 9.072, 17.093], [9.039, 8.922, 17.294], [7.48, 1.134, 18.504], [9.12, 4.732, 19.062], [7.445, 3.466, 20.866], [3.941, 5.99, 20.675], [0.444, 5.982, 20.677], [7.502, 10.282, 17.027], [0.443, 3.456, 20.868], [3.941, 7.241, 22.261], [5.688, 0.701, 22.627], [2.19, 9.826, 21.152], [2.151, 1.896, 18.269], [0.441, 8.706, 20.859], [2.194, 5.949, 22.632], [5.693, 4.582, 21.156], [5.839, 0.04, 15.089], [4.035, 1.096, 18.566], [3.956, 10.26, 17.011], [5.691, 9.83, 21.158], [9.195, 4.58, 21.159], [7.642, 6.089, 18.57], [5.722, 10.21, 18.945], [7.482, 5.067, 16.819], [4.063, 0.824, 15.182], [5.738, 2.318, 18.919], [2.189, 3.138, 22.688], [4.342, 7.721, 17.704], [3.942, 3.464, 20.871], [0.286, 4.424, 16.809], [2.124, 4.723, 19.124], [3.696, 6.013, 18.514], [3.704, 0.439, 13.029], [9.19, 0.699, 22.626], [3.942, 8.713, 20.873], [0.441, 0.732, 20.674], [7.182, 7.921, 18.009], [9.526, 2.007, 17.95], [7.44, 5.992, 20.678], [2.913, 5.261, 14.356], [7.315, 9.372, 14.295], [9.192, 3.141, 22.685], [5.69, 5.951, 22.63], [3.177, 9.337, 14.853], [7.442, 1.995, 22.255], [0.399, 5.617, 18.46], [7.44, 8.713, 20.871], [2.19, 0.696, 22.624], [3.94, 1.991, 22.256], [9.082, 3.307, 16.373], [9.142, 10.143, 19.047], [6.224, 7.958, 15.458], [8.652, 4.637, 14.413], [2.344, 8.79, 17.046], [3.821, 4.616, 17.197], [2.882, 6.556, 13.042], [3.459, 2.198, 12.313], [1.47, 5.035, 15.428], [6.883, 5.994, 14.845], [7.15, 4.634, 12.244], [7.838, 0.631, 11.091], [2.304, 3.543, 17.559], [8.842, 8.712, 15.317], [4.532, 2.078, 16.772], [8.128, 0.45, 13.201], [4.815, 0.491, 11.084]]}, "structure_after_r2SCAN": {"cell_angstrom": [10.5, 10.5, 28.0], "elements": "O O O O O O Si O O O O Si O Si O O O O O O Si Si O O O Si O O Si Si O O Si O O O Si Si O O O Si O Si O Si O O O O O Si Si Si O O Si Si O Si O Si O Si O O O Si O O O Si O Hf Hf O O Hf O Hf Hf O O Hf O O Hf O O O O O Hf Hf Hf O O O O O O Hf O Hf O O O Hf O Hf O Hf Hf Hf O O Hf O O O O O O Hf O O O O O O O O Hf O O O Hf Hf O O Hf Hf O O O Y O Li Li Li Y O Li Li O O O Li", "tags": "01110010100100101010101110010100001011001011010001100111001001001101110112221122112222222111111122212222122211122111112121111222112112212122211111111111111111", "positions_angstrom": [[5.513, 0.102, 5.624], [9.922, 0.868, 10.175], [7.382, 7.838, 12.961], [6.092, 7.442, 10.593], [1.048, 9.253, 6.387], [4.401, 6.578, 8.512], [4.365, 3.462, 9.744], [0.268, 1.223, 5.582], [3.227, 2.77, 14.576], [9.171, 1.807, 7.569], [7.974, 6.078, 5.454], [3.958, 4.201, 14.362], [6.774, 4.021, 6.433], [9.333, 6.546, 8.196], [9.556, 2.128, 14.893], [2.059, 8.61, 8.701], [9.111, 2.956, 12.435], [5.366, 3.629, 8.514], [9.45, 6.398, 9.787], [2.837, 3.448, 9.074], [4.98, 7.782, 9.421], [8.251, 4.642, 6.233], [4.795, 4.856, 10.589], [5.162, 8.972, 12.812], [5.372, 4.551, 15.174], [6.03, 10.327, 8.638], [4.247, 4.987, 6.47], [6.428, 0.123, 10.146], [10.263, 1.562, 8.721], [2.157, 8.577, 10.409], [8.074, 7.434, 7.641], [4.642, 2.486, 6.215], [9.298, 1.867, 5.949], [9.106, 3.44, 5.511], [0.165, 0.848, 12.744], [2.879, 0.58, 6.123], [3.56, 9.44, 13.203], [0.127, 6.085, 10.851], [4.71, 0.629, 8.097], [7.489, 8.835, 5.528], [1.58, 2.247, 11.094], [4.408, 0.924, 6.507], [1.07, 7.392, 10.853], [0.743, 0.838, 11.236], [7.22, 0.104, 7.584], [5.53, 4.854, 12.002], [5.75, 8.758, 8.401], [9.016, 5.047, 7.622], [2.831, 7.26, 6.567], [9.767, 5.577, 12.164], [1.62, 10.088, 10.796], [1.318, 0.357, 6.503], [1.547, 7.996, 7.293], [1.486, 3.441, 9.949], [4.678, 3.844, 12.908], [1.199, 4.883, 10.609], [7.268, 7.373, 6.208], [4.265, 6.544, 6.89], [2.602, 8.44, 12.433], [5.257, 3.793, 6.902], [1.049, 0.831, 8.04], [5.974, 7.714, 12.167], [5.643, 7.14, 6.248], [7.098, 10.354, 5.972], [4.496, 2.276, 10.751], [3.809, 8.434, 10.332], [0.276, 7.023, 7.576], [9.351, 1.613, 13.375], [5.269, 6.331, 12.767], [0.197, 3.08, 9.08], [8.124, 0.929, 5.311], [8.698, 4.492, 12.758], [2.207, 10.179, 18.96], [0.416, 2.25, 22.179], [0.416, 7.505, 22.178], [5.669, 3.403, 22.601], [0.36, 10.058, 17.012], [5.651, 3.89, 17.219], [9.17, 8.655, 22.602], [9.167, 10.09, 21.074], [0.533, 0.971, 18.483], [9.52, 7.3, 17.929], [2.161, 8.653, 22.604], [7.416, 7.506, 22.183], [7.416, 1.001, 20.593], [3.916, 1.001, 20.591], [2.166, 4.839, 21.081], [5.667, 8.654, 22.61], [9.167, 6.212, 22.551], [5.724, 5.369, 18.824], [7.307, 2.713, 16.828], [1.86, 7.002, 17.582], [5.71, 9.26, 17.045], [9.021, 9.143, 17.232], [7.469, 1.35, 18.416], [9.1, 4.969, 18.99], [7.42, 3.727, 20.786], [3.916, 6.252, 20.596], [0.419, 6.244, 20.598], [7.477, 10.496, 16.95], [0.418, 3.718, 20.789], [3.916, 7.503, 22.182], [5.663, 0.963, 22.548], [2.165, 10.088, 21.072], [2.135, 2.122, 18.176], [0.416, 8.968, 20.779], [2.169, 6.211, 22.552], [5.668, 4.844, 21.077], [5.845, 0.21, 14.991], [4.011, 1.314, 18.48], [3.941, 10.456, 16.94], [5.666, 10.091, 21.078], [9.17, 4.841, 21.08], [7.622, 6.314, 18.49], [5.695, 10.431, 18.873], [7.449, 5.279, 16.754], [4.076, 0.976, 15.111], [5.713, 2.544, 18.855], [2.164, 3.4, 22.609], [4.311, 7.931, 17.651], [3.917, 3.726, 20.792], [0.257, 4.639, 16.711], [2.086, 4.953, 19.042], [3.668, 6.211, 18.428], [3.719, 0.542, 12.971], [9.165, 0.96, 22.546], [3.917, 8.974, 20.793], [0.416, 0.994, 20.594], [7.172, 8.159, 17.977], [9.514, 2.231, 17.872], [7.415, 6.253, 20.598], [2.9, 5.394, 14.264], [7.306, 9.502, 14.228], [9.167, 3.402, 22.606], [5.664, 6.212, 22.55], [3.202, 9.469, 14.812], [7.417, 2.257, 22.175], [0.37, 5.835, 18.359], [7.416, 8.975, 20.792], [2.165, 0.958, 22.545], [3.915, 2.253, 22.177], [9.064, 3.499, 16.262], [9.121, 10.382, 18.972], [6.217, 8.119, 15.422], [8.601, 4.723, 14.371], [2.315, 9.001, 16.965], [3.802, 4.802, 17.133], [2.918, 6.648, 12.922], [3.434, 2.296, 12.292], [1.434, 5.311, 15.343], [6.854, 6.149, 14.78], [7.159, 4.73, 12.173], [7.976, 0.53, 10.987], [2.243, 3.772, 17.452], [8.828, 8.878, 15.268], [4.557, 2.253, 16.687], [8.137, 0.556, 13.12], [4.979, 0.627, 11.19]]}, "run_times": ["melt and quench of 2 cells with the learned potential PET-MAD, 64 runs (158 atoms): 1,985 to 5,179 s each on 4 vCPUs (AMD EPYC, Intel Xeon).", "r²SCAN relaxation, 127 runs (158 atoms): 90 to 595 s each on 16 vCPUs (AMD EPYC, Intel Xeon).", "HSE06 single point, 4 runs (158 atoms): 403 to 1,016 s each on 16 vCPUs (AMD EPYC, Intel Xeon)."]}